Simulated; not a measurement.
{"formula": "CaO", "space_group": "Fm-3m", "property": "infrared spectrum", "method": {"name": "r²SCAN, from the harmonic vibrations at Γ and the Born charges", "program": "dft", "known_error": "In our tests of r²SCAN on 200 measured infrared and Raman lines of 41 crystals, half of the frequencies were within 1.6% and nine in ten within 7%, soft ones worst, but no intensity was compared with a measurement."}, "notes": ["By symmetry, the optical modes are T1u, seen in infrared spectra alone.", "The lines are at their harmonic, transverse frequencies. Stability away from Γ wasn't calculated. Intensities are areas, averaged over directions and for a mole of the formula as it's written. A relative one has the largest as 100. Only the main shares of the kinetic energy are given.", "The remaining notes are on the crystal's structure and ground state.", "The gap in r²SCAN is typically 20 to 30% too narrow, by our tests."], "values": {"infrared_active_lines": 1, "strongest_line_cm-1": 284, "its_intensity_km_per_mol": 1385, "total_intensity_km_per_mol": 1385, "highest_polar_longitudinal_frequency_cm-1": 566, "lines": [{"frequency_cm-1": 284, "symmetry": "T1u", "relative_intensity": 100, "raman_active": false, "kinetic_energy": "O 71%, Ca 29%"}]}, "measured": ["The measured highest infrared-active phonon that isn't an LO mode is 295 cm⁻¹, by infrared spectroscopy (quoted on the web site homepages.ucl.ac.uk).", "Another published value of the highest zone-centre phonon that isn't an LO mode is 311 cm⁻¹ (quoted by Rakesh Roshan et al., arXiv:2110.13857, 2021).", "A measured frequency includes anharmonicity, which a harmonic one leaves out, and a mode that the measurement doesn't see can lie higher.", "Measured: zone-centre LO phonon 585 cm⁻¹.", "Measured: zone-centre LO phonon 575 cm⁻¹ (cubic, infrared reflectance)."], "structure": {"cell": {"a": 4.795}, "sites": [["Ca", "4a", 0, 0, 0], ["O", "4b", 0.5, 0.5, 0.5]], "relaxed_in": "r²SCAN", "starting_structure": "a measured one from the Crystallography Open Database"}, "ground_state": {"method": "r²SCAN", "program": "dft", "energy_above_hull_meV_per_atom": 0, "magnetic_order": "none"}, "notes_on_the_results": {"notes": ["The Born charges, as means over directions and each element's atoms, are 2.33 for Ca and −2.33 for O. A flat surface's strongest phonon polariton, at which the permittivity is −1, lies at 517 cm⁻¹."]}, "run_times": {"this_property": ["r²SCAN DFPT Γ-point phonons, permittivity and Born charges with their ground state (2 atoms, 7×7×7 k-mesh, 8×8×8 k-mesh for the field's response in a reduced basis): 13 s on 4 vCPUs (Intel Xeon)."]}}